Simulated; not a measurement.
{"formula": "CsW3Br3Cl4", "space_group": "P-31c", "property": "effective masses", "method": {"name": "r²SCAN+U+rVV10 without spin–orbit coupling or phonons, as the bare bands' conductivity masses, averaged over each edge's carriers at 300 K", "program": "The DFT code and BoltzTraP2 26.3.1"}, "notes": ["A carrier's mass is the harmonic mean over directions.", "The distance to the next band is the least at one k-point, among the states within 0.1 eV of the edge.", "A density-of-states mass gives the effective density of states at 300 K, and can lie under the conductivity mass where a band isn't parabolic.", "Spin–orbit coupling on its heavy atoms can change the masses markedly.", "Coordinates of k are in the reciprocal axes of the conventional cell.", "The remaining notes are on the crystal's structure and ground state.", "A U works against bonds between atoms of Mo or W, and favours moments in their place. There are such bonds in this crystal, whose energy above the hull may therefore be much too high, unless the competing phases have them too.", "In our tests on five chlorides and bromides, the gap in r²SCAN with a U was up to 1.5 eV too narrow.", "With spin–orbit coupling a gap in r²SCAN+U+rVV10 is usually too narrow, so it needn't be nearer the real one than the gap without."], "caution": "Some of these results are doubtful; see the notes after them.", "structure": {"cell": {"a": 10.037, "c": 14.723}, "sites": [["Cs", "2b", 0, 0, 0], ["Cs", "2c", "1/3", "2/3", 0.25], ["W", "12i", 0.1824, 0.517, 0.6778], ["Br", "12i", 0.0426, 0.3522, 0.0836], ["Cl", "4f", "1/3", "2/3", 0.5421], ["Cl", "12i", 0.0454, 0.3734, 0.8212]], "relaxed_in": "r²SCAN+U+rVV10 (U = 3 eV on W)", "starting_structure": "a measured one from the Crystallography Open Database"}, "values": {"electron_mass_mₑ": 5.5, "electron_masses_by_direction_mₑ": {"in the ab plane": 4.1, "along c": 18}, "electron_density_of_states_mass_mₑ": 4.9, "effective_density_of_conduction_states_at_300_K_per_cm3": 2.7e+20, "conduction_bottom_at": "Γ", "distance_to_the_next_conduction_band_eV": 0.0, "hole_mass_mₑ": 9.5, "hole_masses_by_direction_mₑ": {"in the ab plane": 19, "along c": 4.8}, "hole_density_of_states_mass_mₑ": 8.6, "effective_density_of_valence_states_at_300_K_per_cm3": 6.3e+20, "valence_top_at": "near k = (0.62, −0.31, 0.39)", "distance_to_the_next_valence_band_eV": 0.0}, "ground_state": {"method": "r²SCAN+U+rVV10", "program": "dft", "energy_above_hull_meV_per_atom": 239, "magnetic_order": "none"}, "notes_on_the_results": {"notes": ["HSE06 puts the conduction bottom at L, so the electrons' masses may differ from these.", "The remaining notes are on the crystal's structure and ground state.", "The crystal's relaxation began in space group P31c with 44 atoms in the primitive cell, and ended within 0.03 Å of the higher symmetry of space group P-31c.", "The lowest calculated mixture of competing phases rests on the fitted energy of W, with which that metal's compounds are usually off by 0.1 eV for each of its atoms, and seldom by over 0.3. Alloys and other metal-rich compounds of W are left out in r²SCAN+U+rVV10, and one of them might lower the mixture.", "The ground state's band edges weren't searched for again with spin–orbit coupling, so its gap with that may be too wide."], "on_the_method": {"known_error": "We have no test on bands as narrow as its electrons' and holes', whose masses depend strongly on the functional and the U, and whose real carriers often hop as small polarons."}}, "run_times": {"this_property": ["r²SCAN+U+rVV10 single point with band energies, 6 runs (44 atoms, 48 k-points): from 23 s (bands at 2 k-points) to 7.0 min (bands at 320 k-points) on 16 vCPUs (AMD EPYC), summing to 17 min.", "BoltzTraP2, band interpolation and Boltzmann transport (44 atoms, 35 bands, 80 irreducible k-points): 5 s on 4 vCPUs (Intel Xeon).", "Together these used 4.5 vCPU-hours."]}}